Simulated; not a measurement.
{"formula": "PtSbS", "space_group": "Pca2_1", "property": "orbital make-up of the electronic states", "method": {"name": "r²SCAN, with Löwdin's projections of the states", "program": "our DFT code", "known_error": "In our tests on 61 crystals, our DFT code and VASP agreed within 0.05 eV on a centre and 1 point on a share nine times in ten, but another choice of orbitals often changes a share by 10 to 60% of itself, and typically moves a centre by 0.1 eV, or by 0.3 for an early metal's d and 0.7 for a metal's p."}, "notes": ["Our DFT code projects the states on free atoms' orbitals, made orthogonal by Löwdin's method, and our own script averages over energy, so counts and shares are approximate.", "A shell's centre is the mean energy of the middle 80% of its filled states, over all its element's atoms, and its marks are the means around their 10% and 90% points. Its count includes its share of the bonds, so a formally empty shell has one too.", "Energies are from the Fermi level, and states are counted down to −12 eV, or −17 for Sb 5s, Sb 5p and S 3p. A shell may have gaps between its marks, so its centre is a mean and needn't be a level. Weight in a distant band can pull a mark far out, and the centre too.", "Densities of states are of both spins, and are converged to about 5%, except beside narrow peaks and in dips. Those at the Fermi level are averaged over about 0.1 eV, so beside a steep edge they take in its tail.", "The rest of the states lies in shells that aren't named, such as most elements' outer s, or in no orbital, as between the atoms. Most metals' empty p shells aren't projected on, so their neighbours' counts and shares take in part of that weight.", "These states are calculated without spin–orbit coupling, which would split Pt 5d and Sb 5p."], "caution": "The crystal's structure or ground state is in some doubt; see the notes after the results.", "structure": {"cell": {"a": 6.131, "b": 6.088, "c": 6.715}, "sites": [["Pt", "4a", -0.0093, 0.2431, 0], ["Sb", "4a", 0.1093, 0.6332, 0.1297], ["S", "4a", 0.1363, 0.1258, 0.4336]], "relaxed_in": "r²SCAN", "starting_structure": "a calculated one from the Alexandria database"}, "values": {"filled_shells": {"Pt 5d": {"electrons_per_atom": 8.8, "centre_eV": -3.92, "lower_mark_eV": -6.1, "upper_mark_eV": -2.0}, "Sb 5s": {"electrons_per_atom": 1.7, "centre_eV": -9.8, "lower_mark_eV": -12.6, "upper_mark_eV": -3.5}, "Sb 5p": {"electrons_per_atom": 2.9, "centre_eV": -4.41, "lower_mark_eV": -8.4, "upper_mark_eV": -1.4}, "S 3p": {"electrons_per_atom": 4.5, "centre_eV": -4.2, "lower_mark_eV": -7.0, "upper_mark_eV": -1.4}}, "states_at_the_fermi_level_per_eV_per_atom": 0.23, "mean_states_per_eV_per_atom_in_ranges_from_the_fermi_level": {"−1.5 to 0 eV": 0.29, "−0.3 to 0 eV": 0.37, "0 to 0.3 eV": 0.19, "0 to 1.5 eV": 0.32}, "shares_at_the_fermi_level_percent": {"Pt 5d": 36, "Sb 5p": 25, "S 3p": 19, "Sb 5s": 10, "the rest": 9}, "states_at_the_fermi_level_per_eV_per_atom_of_its_element": {"Pt 5d": 0.25, "Sb 5s": 0.066, "Sb 5p": 0.17, "S 3p": 0.13}}, "ground_state": {"method": "r²SCAN", "program": "our DFT code", "energy_above_hull_meV_per_atom": 37, "magnetic_order": "none"}, "notes_on_the_results": {"notes": ["Within 1.5 eV of the Fermi level the density of states, per eV and atom and averaged over about 0.1 eV, is highest (0.61) at the lower end of that range. Unaveraged, it is under 0.002, as in a gap or a very light band, from about −1.21 to −0.96 eV.", "The remaining notes are on the crystal's structure and ground state.", "Another structure of this formula, one from the Materials Project in space group P2_13, lies 8 meV per atom below the crystal."]}, "run_times": {"this_property": ["Our DFT code, r²SCAN single point with density of states (12 atoms, 6×6×6 k-mesh, 1,210-point k-mesh for the density of states): 86 s on 16 vCPUs (Intel Xeon)."]}}